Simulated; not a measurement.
{"formula": "Li2Sn3(P2O7)2", "space_group": "P-1", "property": "relaxed structure and formation energy", "method": {"name": "r²SCAN", "program": "dft", "known_error": "On oxides and halides in our tests, it missed measured formation enthalpies by 0.07 eV per atom and volumes by 1% on average. Its competing phases and elements may have used any of our builds. Put on one zero, their energies agreed within 0.13 meV per atom in nine of ten, but about one magnetic run in fifty ended in another state."}, "notes": ["The values with spin–orbit coupling rest on a further run, with no atom moved. All the others leave it out.", "The hull is built from a list of measured and predicted phases of these elements, in the same method. Most of those were relaxed by a learned potential and then loosely by DFT, which in a few left the potential's cell as it was.", "A label such as Sn1 counts that element's sites, in the structure's order.", "The formation energy is relative to bcc Li, grey Sn, black P (measured enthalpies usually start from red P or else from white P, which lies higher) and O₂ molecules.", "The gap in r²SCAN is typically 20 to 30% too narrow, by our tests."], "structure": {"cell": {"a": 6.265, "b": 7.417, "c": 8.149, "alpha": 104.9, "beta": 99.44, "gamma": 112.54}, "sites": [["Li", "2i", 0.2789, 0.9551, 0.6982], ["Sn", "1a", 0, 0, 0], ["Sn", "2i", 0.3329, 0.539, 0.2979], ["P", "2i", 0.0747, 0.2508, 0.6713], ["P", "2i", 0.3476, 0.6889, 0.9378], ["O", "2i", 0.055, 0.0737, 0.7373], ["O", "2i", 0.1591, 0.7831, 0.448], ["O", "2i", 0.1457, 0.4488, 0.8527], ["O", "2i", 0.2431, 0.8201, 0.8739], ["O", "2i", 0.2853, 0.3125, 0.5911], ["O", "2i", 0.3979, 0.7409, 0.1394], ["O", "2i", 0.429, 0.3005, 0.12]], "relaxed_in": "r²SCAN", "before_relaxation": {"source": "a calculated one from the Materials Project", "space_group": "P-1", "cell": {"a": 6.318, "b": 7.576, "c": 8.022, "alpha": 103.51, "beta": 97.93, "gamma": 113.56}, "sites": [["Li", "2i", 0.2848, 0.9619, 0.6952], ["Sn", "1a", 0, 0, 0], ["Sn", "2i", 0.3088, 0.5253, 0.299], ["P", "2i", 0.0909, 0.2656, 0.6654], ["P", "2i", 0.3521, 0.6938, 0.9318], ["O", "2i", 0.0652, 0.0854, 0.7295], ["O", "2i", 0.141, 0.7624, 0.45], ["O", "2i", 0.161, 0.4533, 0.8503], ["O", "2i", 0.231, 0.8146, 0.8698], ["O", "2i", 0.3025, 0.3317, 0.5786], ["O", "2i", 0.4043, 0.7383, 0.1349], ["O", "2i", 0.4248, 0.2805, 0.1372]]}}, "values": {"formation_energy_eV_per_atom": -2.134, "energy_above_hull_meV_per_atom": 63, "cohesive_energy_eV_per_atom": 5.01, "band_gap_eV": 3.09, "gap_is_direct": false, "least_direct_gap_eV": 3.32, "density_g_per_cm3": 3.69, "volume_Å3_per_atom": 14.04, "magnetic_order": "none", "formation_energy_with_spin_orbit_eV_per_atom": -2.13, "band_gap_with_spin_orbit_eV": 3.06, "least_direct_gap_with_spin_orbit_eV": 3.29, "dimensions_of_bonding": 3, "is_polar": false, "nearest_neighbours_Å": {"P–O": 1.51, "Li–O": 1.94, "Sn–O": 2.12}, "neighbours": {"Li": "4 O (2 at 1.94, 1 at 1.95 and 1 at 2.24 Å) [LiO₄, with angles of 93 to 134°]", "Sn1": "6 O (2 at 2.39, 2 at 2.55 and 2 at 2.56 Å) [SnO₆ octahedron, angles 72 to 108°]", "Sn2": "4 O (3 at 2.12 to 2.32 and 1 at 2.60 Å) [SnO₄, with angles of 80 to 170°; 1 more O at 3.09 Å]", "P1 and P2": "4 O at 1.51 to 1.64 Å", "O1, O2 and O4": "1 P at 1.51 Å, 1 Li at 1.94 to 1.95 Å and 1 Sn at 2.39 to 2.60 Å", "O3": "2 P at 1.61 and 1.64 Å (135° apart)", "O5": "1 P at 1.53 Å and 1 Sn at 2.12 Å (P–O–Sn 133°)", "O6": "1 P at 1.54 Å, 1 Sn at 2.19 Å and 1 Li at 2.24 Å", "O7": "1 P at 1.53 Å and 2 Sn at 2.32 and 2.56 Å"}, "shortest_distances_of_other_pairs_Å": {"Li–Sn": 3.26, "Sn–Sn": 3.63}, "lowest_mixture_of_other_formulas": [{"formula": "Sn2P2O7", "space_group": "P-1", "share_of_atoms": 0.717, "formation_energy_eV_per_atom": -2.061, "structure_is_from": "the Materials Project"}, {"formula": "Li4P2O7", "space_group": "P2_1/c", "share_of_atoms": 0.283, "formation_energy_eV_per_atom": -2.542, "structure_is_from": "the Materials Project"}], "energy_above_that_mixture_meV_per_atom": 63}, "notes_on_the_results": {"notes": ["DFT reaches this structure both by itself and after a learned potential has taken the relaxation's first steps. No distortion of lower symmetry was looked for, except any that an order of spins or orbitals brings, so the crystal may be unstable against one.", "Through its 4 O, Li shares an edge with 1 Sn, and corners with 2 Sn and 4 P. Through its 6 O, Sn1 shares edges with 2 Li, and corners with 2 Sn (Sn–O–Sn 96°) and 6 P. Through its 4 O, Sn2 shares corners with 2 Li, 1 Sn (Sn–O–Sn 96°) and 4 P. Through its 4 O, P1 shares corners with 2 Li, 3 Sn and 1 P (P–O–P 135°). Through its 4 O, P2 shares corners with 2 Li, 4 Sn and 1 P (P–O–P 135°).", "Another structure of this formula, one from the Materials Project in space group P-1 too but with its atoms arranged differently, lies 21 meV per atom below the crystal. That structure has a formation energy of −2.155 eV per atom and 14.0 Å³ per atom, and is listed with 46 atoms in its primitive cell. On its own mesh of k-points, that structure's gap is 3.5 eV in r²SCAN.", "No moments survive from a start with parallel spins.", "The band gap is indirect, from the zone-boundary point k = (0.5, 0, 0) to the zone-boundary point k = (0, 0.5, 0). The least direct gap lies at a point near k = (0.06, 0.11, 0.15). Here k is in the reciprocal axes of the conventional cell."]}, "run_times": {"relaxation_and_ground_state": ["The learned potential PET-MAD, first guess at the structure, which DFT may not use (23 atoms): 17 s on 4 vCPUs (Intel Xeon).", "r²SCAN single point, 4 runs (23 atoms): from 12 s (24 k-points) to 63 s (36 k-points, spin-polarised) on 4 vCPUs, summing to 2.0 min.", "r²SCAN relaxation, 2 runs (23 atoms): 25 s (24 k-points, 7 steps) and 33 s (36 k-points, 8 steps) on 4 vCPUs (Intel Xeon).", "r²SCAN single point with band energies, 3 runs (23 atoms, 36 k-points): from 18 s (bands at 51 k-points) to 28 s (bands at 15 k-points) on 4 vCPUs, summing to 71 s.", "r²SCAN+SOC single point with band energies (23 atoms, 24 k-points, bands at 14 k-points): 18 s on 16 vCPUs (Intel Xeon).", "Together these used 23 vCPU-minutes."]}}